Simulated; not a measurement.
{"formula": "Ag3InBr2F6", "space_group": "C2/m", "property": "relaxed structure and formation energy", "method": {"name": "r²SCAN", "program": "dft", "known_error": "On oxides and halides in our tests, it missed measured formation enthalpies by 0.07 eV per atom and volumes by 1% on average. Its competing phases and elements may have used any of our builds. Put on one zero, their energies agreed within 0.13 meV per atom in nine of ten, but about one magnetic run in fifty ended in another state."}, "notes": ["A learned potential took the relaxation's first steps, and DFT finished it. No distortion of lower symmetry was looked for, except any that an order of spins or orbitals brings, so the crystal may be unstable against one.", "The hull is built from a list of measured and predicted phases of these elements, in the same method. Most of those were relaxed by a learned potential and then loosely by DFT, which in a few left the potential's cell as it was.", "In our tests the cohesive energies of 22 transition metals missed by 0.4 eV per atom on average, and a compound carries its elements' errors in proportion.", "The states at the Fermi level are averaged over about 0.1 eV.", "A label such as Ag1 counts that element's sites, in the structure's order.", "Our list of phases has no other structure of this formula, so none was compared.", "Without a U, r²SCAN can turn an insulating oxide or halide with moments into a metal.", "r²SCAN can give a metal moments that are too large, or that the real one lacks, and can choose the wrong order."], "values": {"formation_energy_eV_per_atom": -1.499, "energy_above_hull_meV_per_atom": 56, "cohesive_energy_eV_per_atom": 3.08, "band_gap_eV": 0.0, "states_at_fermi_level_per_eV_per_atom": 0.34, "unenhanced_sommerfeld_coefficient_mJ_per_K2_per_mol_of_atoms": 0.79, "density_g_per_cm3": 5.54, "volume_Å3_per_atom": 17.8, "magnetic_order": "antiferromagnetic", "kind_of_order_is_decided_in_this_method": true, "net_moment_μB_per_formula_unit": 0.0, "dimensions_of_bonding": 3, "is_polar": false, "nearest_neighbours_Å": {"In–F": 2.08, "Ag–F": 2.33, "Ag–Br": 2.56}, "neighbours": {"Ag1": "4 F at 2.40 Å and 2 Br at 2.57 Å [AgF₄Br₂ octahedron, uneven bonds, angles 85 to 95°]", "Ag2": "4 F (2 at 2.33 and 2 at 2.49 Å) and 2 Br at 2.56 Å", "In": "6 F (2 at 2.08 and 4 at 2.10 Å) [InF₆ octahedron, angles 83 to 97°]", "Br": "3 Ag (2 at 2.56 and 1 at 2.57 Å)", "F1": "1 In at 2.08 Å and 2 Ag at 2.33 Å", "F2": "1 In at 2.10 Å and 2 Ag at 2.40 and 2.49 Å"}, "shortest_distances_of_other_pairs_Å": {"Ag–Ag": 3.28, "Ag–In": 3.55}, "lowest_mixture_of_other_formulas": [{"formula": "AgF2", "space_group": "Pbca", "share_of_atoms": 0.375, "formation_energy_eV_per_atom": -1.328, "structure_is_from": "the Materials Project"}, {"formula": "InF3", "space_group": "R-3c", "share_of_atoms": 0.333, "formation_energy_eV_per_atom": -2.804, "structure_is_from": "the Materials Project"}, {"formula": "Ag3Br4", "space_group": "C2/m", "share_of_atoms": 0.292, "formation_energy_eV_per_atom": -0.418, "structure_is_by_analogy": true}], "energy_above_that_mixture_meV_per_atom": 56}, "structure": {"cell": {"a": 12.578, "b": 6.553, "c": 5.199, "beta": 94.4}, "sites": [["Ag", "2a", 0, 0, 0], ["Ag", "4f", 0.25, 0.25, 0.5], ["In", "2d", 0, 0.5, 0.5], ["Br", "4i", 0.1875, 0, 0.8362], ["F", "4i", 0.3489, 0, 0.3058], ["F", "8j", 0.0662, 0.268, 0.2835]], "relaxed_in": "r²SCAN", "before_relaxation": {"source": "a calculated one from the Alexandria database", "space_group": "C2/m", "cell": {"a": 12.732, "b": 6.655, "c": 5.301, "beta": 93.63}, "sites": [["Ag", "2a", 0, 0, 0], ["Ag", "4f", 0.25, 0.25, 0.5], ["In", "2d", 0, 0.5, 0.5], ["Br", "4i", 0.1866, 0, 0.8322], ["F", "4i", 0.351, 0, 0.3015], ["F", "8j", 0.0674, 0.2673, 0.2842]]}}, "notes_on_the_results": {"notes": ["Through its 2 Br and 4 F, Ag1 shares corners with 8 Ag (Ag–F/Br–Ag 121 to 124°) and 4 In. Through its 2 Br and 4 F, Ag2 shares edges with 2 Ag and 2 In, and corners with 4 Ag (Ag–F/Br–Ag 121 to 124°). Through its 6 F, In shares edges with 4 Ag, and corners with 4 Ag.", "The formation energy is relative to fcc Ag, tetragonal In, solid Br₂ and F₂ molecules."]}, "run_times": {"relaxation_and_ground_state": ["The learned potential PET-MAD, first guess at the structure, which DFT may not use (12 atoms): 16 s on 4 vCPUs (Intel Xeon).", "r²SCAN single point, 2 runs (12 atoms): 15 s (144 k-points, light settings) and 33 s (48 k-points, spin-polarised) on 4 vCPUs (Intel Xeon).", "r²SCAN single point, 12 runs (spin-polarised): from 12 s (12 atoms, 144 k-points, light settings) to 90 s (24 atoms, 240 k-points) on 16 vCPUs (Intel Xeon), summing to 6.6 min.", "r²SCAN relaxation (12 atoms, 192 k-points, spin-polarised, 8 steps): 60 s on 16 vCPUs (Intel Xeon).", "r²SCAN single point with band energies (24 atoms, 240 k-points, bands at 157 k-points, spin-polarised): 2.2 min on 16 vCPUs (Intel Xeon).", "Together these used 2.7 vCPU-hours."]}}